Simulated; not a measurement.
{"formula": "Nb3Zn3C", "space_group": "Fd-3m", "property": "Bader charges", "method": {"name": "r²SCAN, with Bader's analysis of the density", "program": "our DFT code", "known_error": "In our tests on over 100 crystals, our DFT code's and VASP's mean charges of an element differed by 0.01 e in the median, and by about 0.3 e at most, in perchlorates, where our DFT code's match a calculation with all the electrons."}, "notes": ["Sites are numbered by element in the order of the structure's list, and are given only where an element's atoms differ by 0.05 e or more.", "A Bader charge is not an oxidation state: in a salt it's usually smaller, and in an alloy it also counts how the atoms share the space.", "Our own script averages the atoms' charges, and gives any maximum of the density on a bond between two like atoms of a non-metal or metalloid to those atoms.", "Electrons between the atoms, as in an electride, count as an atom's unless the density has a maximum there."], "structure": {"origin_choice": 2, "cell": {"a": 11.72}, "sites": [["Nb", "48f", 0.4445, 0.125, 0.125], ["Zn", "16c", 0, 0, 0], ["Zn", "32e", 0.2067, 0.2067, 0.2067], ["C", "16d", 0.5, 0.5, 0.5]], "relaxed_in": "r²SCAN", "starting_structure": "a calculated one from the Alexandria database"}, "values": {"mean_charges_e": {"Nb": 1.06, "Zn": -0.39, "C": -1.98}, "charges_of_unlike_sites_e": {"Zn1": -0.33, "Zn2": -0.43}, "mean_basin_volumes_Å3": {"Nb": 14.8, "Zn": 14.9, "C": 11.3}}, "ground_state": {"method": "r²SCAN", "program": "our DFT code", "energy_above_hull_meV_per_atom": 0, "magnetic_order": "none"}, "run_times": {"this_property": ["Our DFT code, r²SCAN single point with Bader charges (28 atoms, 6×6×6 k-mesh): 78 s on 4 vCPUs (Intel Xeon)."]}}